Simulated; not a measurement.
{"formula": "CaGeO3", "space_group": "P-1", "property": "shifts of the vibrations at Γ with pressure", "method": {"name": "harmonic modes at Γ, from force constants by perturbation theory in r²SCAN, in cells with 2% less and more volume, with the shape and atoms relaxed", "program": "The DFT code, with our own scripts for the modes and their slopes", "known_error": "In our tests on 14 insulators without moments, half of 62 measured slopes, all under 10 cm⁻¹ per GPa, were met within 0.4, and nine in ten within 1.1."}, "notes": ["A Grüneisen parameter is −d ln ν/d ln V, and a slope is that times the frequency over the bulk modulus, both at zero pressure and 0 K.", "In our tests, two codes' Grüneisen parameters differed by up to 0.15 for lines above 170 cm⁻¹, and mostly by up to 0.4 for those from 90 to 150, and none under 90 was compared. For a line near 90 cm⁻¹ that pressure softens fast, they were −5.9 and −4.4.", "Polar modes are taken at their transverse frequencies.", "The cell's angles change too, so the axes' changes needn't add up to the volume's.", "The remaining notes are on the crystal's structure and ground state.", "A real form can lie above another if it is made at high pressure or temperature. DFT can also misrank two forms, as r²SCAN puts rutile above anatase, and hcp Co above bcc.", "The gap in r²SCAN is typically 20 to 30% too narrow, by our tests."], "structure": {"cell": {"a": 7.301, "b": 7.543, "c": 8.135, "alpha": 103.48, "beta": 94.69, "gamma": 90.11}, "sites": [["Ca", "2i", 0.0305, 0.2536, 0.0124], ["Ca", "2i", 0.2586, 0.9268, 0.7078], ["Ca", "2i", 0.2613, 0.426, 0.7084], ["Ge", "2i", 0.2221, 0.5558, 0.3223], ["Ge", "2i", 0.2251, 0.1063, 0.3184], ["Ge", "2i", 0.4466, 0.7738, 0.0945], ["O", "2i", 0.026, 0.5735, 0.192], ["O", "2i", 0.0278, 0.0239, 0.1883], ["O", "2i", 0.2252, 0.6373, 0.538], ["O", "2i", 0.2304, 0.1267, 0.5321], ["O", "2i", 0.2594, 0.3197, 0.2707], ["O", "2i", 0.2892, 0.7257, 0.9194], ["O", "2i", 0.3165, 0.2292, 0.904], ["O", "2i", 0.4186, 0.6296, 0.2387], ["O", "2i", 0.421, 0.9969, 0.2261]], "relaxed_in": "r²SCAN", "starting_structure": "a measured one from the Crystallography Open Database"}, "values": {"highest_mode_slope_cm-1_per_GPa": 8.0, "highest_mode_gruneisen_parameter": 0.73, "least_gruneisen_parameter_of_modes_from_50_cm-1": -3.5, "modes": [{"frequency_cm-1": 63, "symmetry": "Ag", "allowed_in": "Raman", "gruneisen_parameter": -3.5, "slope_cm-1_per_GPa": -2.5, "kinetic_energy_and_motion": "Ge 48%, O 37%, Ca 16%"}, {"frequency_cm-1": 73, "symmetry": "Ag", "allowed_in": "Raman", "gruneisen_parameter": -1.9, "slope_cm-1_per_GPa": -1.6, "kinetic_energy_and_motion": "Ge 63%, O 29%"}, {"frequency_cm-1": 81, "symmetry": "Au", "allowed_in": "infrared", "gruneisen_parameter": -3.3, "slope_cm-1_per_GPa": -3.1, "kinetic_energy_and_motion": "O 51%, Ge 36%"}, {"frequency_cm-1": 81, "symmetry": "Ag", "allowed_in": "Raman", "gruneisen_parameter": -2.7, "slope_cm-1_per_GPa": -2.6, "kinetic_energy_and_motion": "O 51%, Ca 26%, Ge 23%"}, {"frequency_cm-1": 97, "symmetry": "Ag", "allowed_in": "Raman", "gruneisen_parameter": -0.6, "slope_cm-1_per_GPa": -0.7, "kinetic_energy_and_motion": "O 48%, Ge 34%, Ca 17%"}, {"frequency_cm-1": 120, "symmetry": "Ag", "allowed_in": "Raman", "gruneisen_parameter": 0.3, "slope_cm-1_per_GPa": 0.5, "kinetic_energy_and_motion": "Ge 38%, O 38%, Ca 24%"}, {"frequency_cm-1": 121, "symmetry": "Au", "allowed_in": "infrared", "gruneisen_parameter": 1.2, "slope_cm-1_per_GPa": 1.7, "kinetic_energy_and_motion": "Ca 38%, O 33%, Ge 29%"}, {"frequency_cm-1": 130, "symmetry": "Au", "allowed_in": "infrared", "gruneisen_parameter": -0.6, "slope_cm-1_per_GPa": -0.9, "kinetic_energy_and_motion": "O 44%, Ca 34%, Ge 22%"}, {"frequency_cm-1": 130, "symmetry": "Ag", "allowed_in": "Raman", "gruneisen_parameter": -0.1, "slope_cm-1_per_GPa": -0.1, "kinetic_energy_and_motion": "O 42%, Ge 39%, Ca 20%"}, {"frequency_cm-1": 138, "symmetry": "Ag", "allowed_in": "Raman", "gruneisen_parameter": 1.5, "slope_cm-1_per_GPa": 2.4, "kinetic_energy_and_motion": "Ca 43%, O 30%, Ge 27%"}, {"frequency_cm-1": 139, "symmetry": "Au", "allowed_in": "infrared", "gruneisen_parameter": -0.5, "slope_cm-1_per_GPa": -0.8, "kinetic_energy_and_motion": "O 44%, Ca 33%, Ge 22%"}, {"frequency_cm-1": 145, "symmetry": "Au", "allowed_in": "infrared", "gruneisen_parameter": -0.1, "slope_cm-1_per_GPa": -0.2, "kinetic_energy_and_motion": "O 74%"}, {"frequency_cm-1": 146, "symmetry": "Ag", "allowed_in": "Raman", "gruneisen_parameter": 0.2, "slope_cm-1_per_GPa": 0.3, "kinetic_energy_and_motion": "O 48%, Ca 32%, Ge 20%"}, {"frequency_cm-1": 147, "symmetry": "Au", "allowed_in": "infrared", "gruneisen_parameter": 0.0, "slope_cm-1_per_GPa": -0.1, "kinetic_energy_and_motion": "O 65%, Ca 18%, Ge 18%"}, {"frequency_cm-1": 151, "symmetry": "Ag", "allowed_in": "Raman", "gruneisen_parameter": -0.6, "slope_cm-1_per_GPa": -1.0, "kinetic_energy_and_motion": "O 53%, Ca 27%, Ge 19%"}, {"frequency_cm-1": 157, "symmetry": "Ag", "allowed_in": "Raman", "gruneisen_parameter": -0.1, "slope_cm-1_per_GPa": -0.1, "kinetic_energy_and_motion": "O 47%, Ge 27%, Ca 26%"}, {"frequency_cm-1": 172, "symmetry": "Au", "allowed_in": "infrared", "gruneisen_parameter": 1.02, "slope_cm-1_per_GPa": 2.0, "kinetic_energy_and_motion": "Ca 42%, O 30%, Ge 28%"}, {"frequency_cm-1": 173, "symmetry": "Ag", "allowed_in": "Raman", "gruneisen_parameter": 0.4, "slope_cm-1_per_GPa": 0.8, "kinetic_energy_and_motion": "Ca 49%, Ge 28%, O 23%"}, {"frequency_cm-1": 175, "symmetry": "Au", "allowed_in": "infrared", "gruneisen_parameter": 0.43, "slope_cm-1_per_GPa": 0.9, "kinetic_energy_and_motion": "Ca 43%, O 33%, Ge 24%"}, {"frequency_cm-1": 187, "symmetry": "Ag", "allowed_in": "Raman", "gruneisen_parameter": 1.31, "slope_cm-1_per_GPa": 2.8, "kinetic_energy_and_motion": "Ca 55%, O 23%, Ge 22%"}, {"frequency_cm-1": 192, "symmetry": "Au", "allowed_in": "infrared", "gruneisen_parameter": 0.11, "slope_cm-1_per_GPa": 0.2, "kinetic_energy_and_motion": "Ca 50%, Ge 27%, O 23%"}, {"frequency_cm-1": 197, "symmetry": "Ag", "allowed_in": "Raman", "gruneisen_parameter": 1.01, "slope_cm-1_per_GPa": 2.3, "kinetic_energy_and_motion": "Ca 39%, Ge 34%, O 28%"}, {"frequency_cm-1": 204, "symmetry": "Au", "allowed_in": "infrared", "gruneisen_parameter": 1.4, "slope_cm-1_per_GPa": 3.3, "kinetic_energy_and_motion": "Ge 42%, Ca 34%, O 23%"}, {"frequency_cm-1": 209, "symmetry": "Au", "allowed_in": "infrared", "gruneisen_parameter": 1.84, "slope_cm-1_per_GPa": 4.5, "kinetic_energy_and_motion": "Ca 58%, Ge 25%, O 17%"}, {"frequency_cm-1": 214, "symmetry": "Ag", "allowed_in": "Raman", "gruneisen_parameter": 1.82, "slope_cm-1_per_GPa": 4.5, "kinetic_energy_and_motion": "Ca 62%, O 28%"}, {"frequency_cm-1": 216, "symmetry": "Au", "allowed_in": "infrared", "gruneisen_parameter": 1.27, "slope_cm-1_per_GPa": 3.2, "kinetic_energy_and_motion": "Ca 51%, O 34%, Ge 16%"}, {"frequency_cm-1": 217, "symmetry": "Ag", "allowed_in": "Raman", "gruneisen_parameter": 2.28, "slope_cm-1_per_GPa": 5.7, "kinetic_energy_and_motion": "Ca 51%, O 34%, Ge 16%"}, {"frequency_cm-1": 226, "symmetry": "Ag", "allowed_in": "Raman", "gruneisen_parameter": 1.11, "slope_cm-1_per_GPa": 2.9, "kinetic_energy_and_motion": "Ca 74%, O 17%"}, {"frequency_cm-1": 230, "symmetry": "Au", "allowed_in": "infrared", "gruneisen_parameter": -0.09, "slope_cm-1_per_GPa": -0.2, "kinetic_energy_and_motion": "O 58%, Ca 22%, Ge 20%"}, {"frequency_cm-1": 236, "symmetry": "Au", "allowed_in": "infrared", "gruneisen_parameter": 1.79, "slope_cm-1_per_GPa": 4.9, "kinetic_energy_and_motion": "Ca 51%, O 35%"}, {"frequency_cm-1": 238, "symmetry": "Ag", "allowed_in": "Raman", "gruneisen_parameter": 1.55, "slope_cm-1_per_GPa": 4.3, "kinetic_energy_and_motion": "Ca 48%, O 44%"}, {"frequency_cm-1": 244, "symmetry": "Au", "allowed_in": "infrared", "gruneisen_parameter": 0.74, "slope_cm-1_per_GPa": 2.1, "kinetic_energy_and_motion": "O 63%, Ca 24%"}, {"frequency_cm-1": 244, "symmetry": "Ag", "allowed_in": "Raman", "gruneisen_parameter": 0.72, "slope_cm-1_per_GPa": 2.0, "kinetic_energy_and_motion": "O 60%, Ge 23%, Ca 17%"}, {"frequency_cm-1": 256, "symmetry": "Ag", "allowed_in": "Raman", "gruneisen_parameter": 1.03, "slope_cm-1_per_GPa": 3.1, "kinetic_energy_and_motion": "O 62%, Ge 23%, Ca 15%"}, {"frequency_cm-1": 262, "symmetry": "Ag", "allowed_in": "Raman", "gruneisen_parameter": 0.58, "slope_cm-1_per_GPa": 1.8, "kinetic_energy_and_motion": "O 62%, Ca 28%"}, {"frequency_cm-1": 267, "symmetry": "Au", "allowed_in": "infrared", "gruneisen_parameter": 1.36, "slope_cm-1_per_GPa": 4.2, "kinetic_energy_and_motion": "O 53%, Ca 38%"}, {"frequency_cm-1": 269, "symmetry": "Au", "allowed_in": "infrared", "gruneisen_parameter": 0.96, "slope_cm-1_per_GPa": 3.0, "kinetic_energy_and_motion": "O 51%, Ca 39%"}, {"frequency_cm-1": 274, "symmetry": "Au", "allowed_in": "infrared", "gruneisen_parameter": 0.82, "slope_cm-1_per_GPa": 2.6, "kinetic_energy_and_motion": "O 53%, Ca 34%"}, {"frequency_cm-1": 277, "symmetry": "Ag", "allowed_in": "Raman", "gruneisen_parameter": 1.15, "slope_cm-1_per_GPa": 3.7, "kinetic_energy_and_motion": "O 64%, Ca 27%"}, {"frequency_cm-1": 278, "symmetry": "Au", "allowed_in": "infrared", "gruneisen_parameter": 1.35, "slope_cm-1_per_GPa": 4.4, "kinetic_energy_and_motion": "Ca 45%, O 40%"}, {"frequency_cm-1": 291, "symmetry": "Ag", "allowed_in": "Raman", "gruneisen_parameter": 1.36, "slope_cm-1_per_GPa": 4.6, "kinetic_energy_and_motion": "O 57%, Ca 25%, Ge 18%"}, {"frequency_cm-1": 298, "symmetry": "Au", "allowed_in": "infrared", "gruneisen_parameter": 0.81, "slope_cm-1_per_GPa": 2.8, "kinetic_energy_and_motion": "O 71%, Ca 19%"}, {"frequency_cm-1": 299, "symmetry": "Ag", "allowed_in": "Raman", "gruneisen_parameter": 1.52, "slope_cm-1_per_GPa": 5.3, "kinetic_energy_and_motion": "O 46%, Ca 41%"}, {"frequency_cm-1": 305, "symmetry": "Au", "allowed_in": "infrared", "gruneisen_parameter": 0.89, "slope_cm-1_per_GPa": 3.1, "kinetic_energy_and_motion": "O 64%, Ca 21%, Ge 15%"}, {"frequency_cm-1": 308, "symmetry": "Au", "allowed_in": "infrared", "gruneisen_parameter": 0.69, "slope_cm-1_per_GPa": 2.5, "kinetic_energy_and_motion": "O 60%, Ca 22%, Ge 18%"}, {"frequency_cm-1": 314, "symmetry": "Au", "allowed_in": "infrared", "gruneisen_parameter": 1.29, "slope_cm-1_per_GPa": 4.7, "kinetic_energy_and_motion": "O 64%, Ge 20%, Ca 16%"}, {"frequency_cm-1": 315, "symmetry": "Ag", "allowed_in": "Raman", "gruneisen_parameter": 1.14, "slope_cm-1_per_GPa": 4.2, "kinetic_energy_and_motion": "O 48%, Ca 28%, Ge 24%"}, {"frequency_cm-1": 327, "symmetry": "Ag", "allowed_in": "Raman", "gruneisen_parameter": 0.63, "slope_cm-1_per_GPa": 2.4, "kinetic_energy_and_motion": "O 82%"}, {"frequency_cm-1": 327, "symmetry": "Au", "allowed_in": "infrared", "gruneisen_parameter": 1.05, "slope_cm-1_per_GPa": 4.0, "kinetic_energy_and_motion": "O 59%, Ca 23%, Ge 18%"}, {"frequency_cm-1": 328, "symmetry": "Ag", "allowed_in": "Raman", "gruneisen_parameter": 0.98, "slope_cm-1_per_GPa": 3.7, "kinetic_energy_and_motion": "O 47%, Ca 32%, Ge 21%"}, {"frequency_cm-1": 339, "symmetry": "Au", "allowed_in": "infrared", "gruneisen_parameter": 1.19, "slope_cm-1_per_GPa": 4.7, "kinetic_energy_and_motion": "O 84%"}, {"frequency_cm-1": 345, "symmetry": "Ag", "allowed_in": "Raman", "gruneisen_parameter": 1.05, "slope_cm-1_per_GPa": 4.2, "kinetic_energy_and_motion": "O 81%"}, {"frequency_cm-1": 351, "symmetry": "Au", "allowed_in": "infrared", "gruneisen_parameter": 1.0, "slope_cm-1_per_GPa": 4.1, "kinetic_energy_and_motion": "O 60%, Ge 29%"}, {"frequency_cm-1": 355, "symmetry": "Ag", "allowed_in": "Raman", "gruneisen_parameter": 1.2, "slope_cm-1_per_GPa": 4.9, "kinetic_energy_and_motion": "O 81%"}, {"frequency_cm-1": 356, "symmetry": "Au", "allowed_in": "infrared", "gruneisen_parameter": 0.8, "slope_cm-1_per_GPa": 3.3, "kinetic_energy_and_motion": "O 80%"}, {"frequency_cm-1": 360, "symmetry": "Ag", "allowed_in": "Raman", "gruneisen_parameter": 0.49, "slope_cm-1_per_GPa": 2.1, "kinetic_energy_and_motion": "O 74%, Ge 20%"}, {"frequency_cm-1": 372, "symmetry": "Ag", "allowed_in": "Raman", "gruneisen_parameter": 0.62, "slope_cm-1_per_GPa": 2.7, "kinetic_energy_and_motion": "O 74%"}, {"frequency_cm-1": 384, "symmetry": "Au", "allowed_in": "infrared", "gruneisen_parameter": 0.79, "slope_cm-1_per_GPa": 3.5, "kinetic_energy_and_motion": "O 72%, Ge 22%"}, {"frequency_cm-1": 389, "symmetry": "Ag", "allowed_in": "Raman", "gruneisen_parameter": 0.73, "slope_cm-1_per_GPa": 3.3, "kinetic_energy_and_motion": "O 84%"}, {"frequency_cm-1": 400, "symmetry": "Ag", "allowed_in": "Raman", "gruneisen_parameter": 0.59, "slope_cm-1_per_GPa": 2.8, "kinetic_energy_and_motion": "O 79%, Ge 16%"}, {"frequency_cm-1": 403, "symmetry": "Au", "allowed_in": "infrared", "gruneisen_parameter": 0.78, "slope_cm-1_per_GPa": 3.6, "kinetic_energy_and_motion": "O 83%"}, {"frequency_cm-1": 430, "symmetry": "Ag", "allowed_in": "Raman", "gruneisen_parameter": 0.76, "slope_cm-1_per_GPa": 3.8, "kinetic_energy_and_motion": "O 68%, Ge 28%"}, {"frequency_cm-1": 431, "symmetry": "Au", "allowed_in": "infrared", "gruneisen_parameter": 0.59, "slope_cm-1_per_GPa": 3.0, "kinetic_energy_and_motion": "O 83%"}, {"frequency_cm-1": 453, "symmetry": "Au", "allowed_in": "infrared", "gruneisen_parameter": 0.12, "slope_cm-1_per_GPa": 0.7, "kinetic_energy_and_motion": "O 50%, Ge 48%"}, {"frequency_cm-1": 472, "symmetry": "Ag", "allowed_in": "Raman", "gruneisen_parameter": 0.17, "slope_cm-1_per_GPa": 0.9, "kinetic_energy_and_motion": "O 63%, Ge 32%"}, {"frequency_cm-1": 514, "symmetry": "Au", "allowed_in": "infrared", "gruneisen_parameter": 0.68, "slope_cm-1_per_GPa": 4.0, "kinetic_energy_and_motion": "O 75%, Ge 25%"}, {"frequency_cm-1": 522, "symmetry": "Ag", "allowed_in": "Raman", "gruneisen_parameter": 0.63, "slope_cm-1_per_GPa": 3.8, "kinetic_energy_and_motion": "O 71%, Ge 28%"}, {"frequency_cm-1": 531, "symmetry": "Ag", "allowed_in": "Raman", "gruneisen_parameter": 0.88, "slope_cm-1_per_GPa": 5.4, "kinetic_energy_and_motion": "O 84%, Ge 15%"}, {"frequency_cm-1": 534, "symmetry": "Au", "allowed_in": "infrared", "gruneisen_parameter": 0.89, "slope_cm-1_per_GPa": 5.5, "kinetic_energy_and_motion": "O 85%"}, {"frequency_cm-1": 733, "symmetry": "Ag", "allowed_in": "Raman", "gruneisen_parameter": 0.84, "slope_cm-1_per_GPa": 7.2, "kinetic_energy_and_motion": "O 89%; stretches Ge–O"}, {"frequency_cm-1": 738, "symmetry": "Au", "allowed_in": "infrared", "gruneisen_parameter": 0.83, "slope_cm-1_per_GPa": 7.1, "kinetic_energy_and_motion": "O 89%; stretches Ge–O"}, {"frequency_cm-1": 749, "symmetry": "Au", "allowed_in": "infrared", "gruneisen_parameter": 0.75, "slope_cm-1_per_GPa": 6.5, "kinetic_energy_and_motion": "O 89%; stretches Ge–O"}, {"frequency_cm-1": 757, "symmetry": "Ag", "allowed_in": "Raman", "gruneisen_parameter": 0.76, "slope_cm-1_per_GPa": 6.6, "kinetic_energy_and_motion": "O 90%; stretches Ge–O"}, {"frequency_cm-1": 771, "symmetry": "Au", "allowed_in": "infrared", "gruneisen_parameter": 0.7, "slope_cm-1_per_GPa": 6.3, "kinetic_energy_and_motion": "O 81%, Ge 19%; stretches Ge–O"}, {"frequency_cm-1": 776, "symmetry": "Ag", "allowed_in": "Raman", "gruneisen_parameter": 0.7, "slope_cm-1_per_GPa": 6.3, "kinetic_energy_and_motion": "O 92%; stretches Ge–O"}, {"frequency_cm-1": 776, "symmetry": "Au", "allowed_in": "infrared", "gruneisen_parameter": 0.69, "slope_cm-1_per_GPa": 6.2, "kinetic_energy_and_motion": "O 91%; stretches Ge–O"}, {"frequency_cm-1": 785, "symmetry": "Ag", "allowed_in": "Raman", "gruneisen_parameter": 0.74, "slope_cm-1_per_GPa": 6.7, "kinetic_energy_and_motion": "O 79%, Ge 21%; stretches Ge–O"}, {"frequency_cm-1": 806, "symmetry": "Ag", "allowed_in": "Raman", "gruneisen_parameter": 0.73, "slope_cm-1_per_GPa": 6.8, "kinetic_energy_and_motion": "O 88%; stretches Ge–O"}, {"frequency_cm-1": 807, "symmetry": "Au", "allowed_in": "infrared", "gruneisen_parameter": 0.74, "slope_cm-1_per_GPa": 7.0, "kinetic_energy_and_motion": "O 84%, Ge 16%; stretches Ge–O"}, {"frequency_cm-1": 809, "symmetry": "Ag", "allowed_in": "Raman", "gruneisen_parameter": 0.78, "slope_cm-1_per_GPa": 7.3, "kinetic_energy_and_motion": "O 80%, Ge 20%; stretches Ge–O"}, {"frequency_cm-1": 813, "symmetry": "Au", "allowed_in": "infrared", "gruneisen_parameter": 0.74, "slope_cm-1_per_GPa": 7.0, "kinetic_energy_and_motion": "O 85%; stretches Ge–O"}, {"frequency_cm-1": 828, "symmetry": "Ag", "allowed_in": "Raman", "gruneisen_parameter": 0.66, "slope_cm-1_per_GPa": 6.3, "kinetic_energy_and_motion": "O 84%, Ge 16%; stretches Ge–O"}, {"frequency_cm-1": 852, "symmetry": "Au", "allowed_in": "infrared", "gruneisen_parameter": 0.66, "slope_cm-1_per_GPa": 6.5, "kinetic_energy_and_motion": "O 83%, Ge 17%; stretches Ge–O"}, {"frequency_cm-1": 865, "symmetry": "Au", "allowed_in": "infrared", "gruneisen_parameter": 0.63, "slope_cm-1_per_GPa": 6.3, "kinetic_energy_and_motion": "O 95%; stretches Ge–O"}, {"frequency_cm-1": 869, "symmetry": "Ag", "allowed_in": "Raman", "gruneisen_parameter": 0.64, "slope_cm-1_per_GPa": 6.5, "kinetic_energy_and_motion": "O 95%; stretches Ge–O"}, {"frequency_cm-1": 942, "symmetry": "Au", "allowed_in": "infrared", "gruneisen_parameter": 0.73, "slope_cm-1_per_GPa": 8.0, "kinetic_energy_and_motion": "O 95%; stretches Ge–O"}, {"frequency_cm-1": 943, "symmetry": "Ag", "allowed_in": "Raman", "gruneisen_parameter": 0.73, "slope_cm-1_per_GPa": 8.0, "kinetic_energy_and_motion": "O 95%; stretches Ge–O"}], "bulk_modulus_GPa": 86, "percent_change_of_axes_for_1_percent_of_volume": {"a": 0.32, "b": 0.3, "c": 0.4}}, "measured": ["Measured: bulk modulus 82 GPa (wollastonite)."], "ground_state": {"method": "r²SCAN", "program": "dft", "energy_above_hull_meV_per_atom": 12, "magnetic_order": "none"}, "notes_on_the_results": {"notes": ["A separate calculation of its harmonic spectrum, by frozen waves, found no imaginary mode at its own wavevectors.", "The remaining notes are on the crystal's structure and ground state.", "The crystal lies 12 meV per atom above another structure of this formula, one from the Materials Project in space group I4_1/a."]}, "run_times": {"this_property": ["r²SCAN relaxation in a fixed cell, 11 runs (30 atoms, 96 k-points): from 35 s (3 steps) to 66 s (5 steps) on 16 vCPUs (AMD EPYC), summing to 9.1 min.", "r²SCAN DFPT Γ-point phonons with their ground state, 3 runs (30 atoms, 24 k-points): 79 to 96 s each on 16 vCPUs (AMD EPYC), summing to 4.3 min.", "Together these used 3.6 vCPU-hours."]}}